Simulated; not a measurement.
{"subject": "In₂O₃ with Sn on 3.12% of the In sites (9.5×10²⁰ cm⁻³)", "series": ["Dopants on 3.12% of the In sites of In₂O₃ (9.5×10²⁰ cm⁻³)", "Sn on In in In₂O₃"], "host": {"name": "In₂O₃", "space_group": "Ia-3", "conventional_vectors_ang": {"a": [0.0, 0.0, -10.157], "b": [0.0, 10.157, 0.0], "c": [10.157, 0.0, 0.0]}, "about": "Its lattice was relaxed beforehand in our DFT code, with r²SCAN.", "conduction_edge_at": "Γ", "valence_edge_at": "0.19 of the way from Γ to H"}, "cell": {"about": "One neutral dopant in a periodic cell with the undoped lattice, so the dopants form an ordered array, all of them substitutional, with no pairs, clusters or compensating defects. It doesn't show whether so much can be dissolved, or how much of it would be active in a real sample. In particular, one neutral dopant can't form a negative DX centre by taking another's electron.", "formula": "In31O48Sn", "nearest_dopants_apart_ang": 10.2, "vectors_ang": [[10.157, 0.0, 0.0], [0.0, 10.157, 0.0], [0.0, 0.0, 10.157]]}, "structure": {"method": "r²SCAN in VASP 6.6.1 (our patched build), on a k-mesh of 3×3×3, through Γ, with our own optimiser. PBEsol first relaxed 12 starts with no symmetry in a cell of 80 atoms: the dopant on each of the 2 distinct sites, and on the best one or two, with its neighbours moved out or in, with a bond broken in either of two ways, and shaken. r²SCAN then relaxed the lowest few there, each with the symmetry that it nearly had, and the best once more with no symmetry and a bond stretched. A form with less symmetry is taken only if it's lower by about 0.03 eV. In r²SCAN, a dopant whose valence differs from the replaced atom's began with a moment, and unless one is given lost it, or was lower without it. A hybrid's own relaxation, which wasn't run, might trap a carrier that this leaves free.", "site": "In 8b, beside 6 O", "point_group": "-3", "keeps_the_site's_symmetry": true, "dopant's_move_ang": 0.0, "bonds_ang": ["O 2.096", "O 2.096", "O 2.096", "O 2.096", "O 2.096", "O 2.096"], "the_replaced_atom's_bonds_ang": ["O 2.183", "O 2.183", "O 2.183", "O 2.183", "O 2.183", "O 2.183"], "atoms_near_the_dopant_ang": ["Sn 0.000 0.000 0.000", "O 0.896 -1.375 -1.303", "O 1.303 -0.896 1.375", "O 1.375 1.303 -0.896", "O -0.896 1.375 1.303", "O -1.303 0.896 -1.375", "O -1.375 -1.303 0.896", "In 2.201 0.003 -2.548", "In -2.548 2.201 0.003", "In -0.003 2.548 -2.201", "In -2.201 -0.003 2.548", "In 2.548 -2.201 -0.003", "In 0.003 -2.548 2.201", "In -2.889 -0.017 -2.545", "In 2.545 2.889 0.017", "In 0.017 2.545 2.889", "In 2.889 0.017 2.545", "In -2.545 -2.889 -0.017", "In -0.017 -2.545 -2.889", "O -0.966 -3.668 -1.346", "O 1.346 0.966 3.668", "O 3.668 1.346 0.966", "O 0.966 3.668 1.346", "O -1.346 -0.966 -3.668", "O -3.668 -1.346 -0.966", "O 0.974 1.421 -3.712", "O 3.712 -0.974 -1.421", "O 1.421 -3.712 0.974", "O -0.974 -1.421 3.712", "O -3.712 0.974 1.421", "O -1.421 3.712 -0.974"], "other_forms": [{"energy_over_it_eV": 0.07, "site": "In 24d, beside 6 O", "point_group": "2", "keeps_the_site's_symmetry": true, "dopant's_move_ang": 0.01, "bonds_ang": ["O 2.064", "O 2.064", "O 2.109", "O 2.109", "O 2.147", "O 2.147"]}], "notes": ["Another site or form lies close, and the other methods might prefer it."]}, "lattice_strain": {"method": "r²SCAN in VASP 6.6.1 (our patched build): the doped cell's stress, less the undoped cell's and corrected for the plane waves' cutoff and the forces left on its atoms, over the host's stiffness. This is the strain that would free the cell, to first order, averaged over the dopant's orientations. It includes the free carriers' own effect. The bands below are at the undoped lattice, and the gap's further change is the undoped host's under this strain, in r²SCAN.", "known_error": "Against measured lattices, for 17 dopants in Si, Ge, diamond, GaAs, GaSb and two oxides, the median error in the strain over the dopants' density was 0.25 Å³, or 9%, with every sign right, which passed our check. In those oxides, Nb's in SrTiO₃ was 1% too large, and Sn's in In₂O₃ 37% too small. It has no layered host.", "mean_linear_strain_percent": 0.103, "linear_strain_over_the_dopants'_density_ang3": 1.08, "gap's_further_change_eV": -0.018}, "bands": {"method": "Each method is a self-consistent run in VASP 6.6.1 (our patched build) on the structure above, with a Gaussian smearing of 0.08 eV and no spin–orbit coupling. Our own script unfolds its orbitals by projecting them on the host's Bloch states. A doped cell's band edge is where most of the weight of the host's edge state has gone, so the dopant's own states may lie in the gap beyond it. Where the dopant splits degenerate states, an edge or valley is the mean of those that fold onto one k-point of the cell. Changes are from the same cell with no dopant, and an edge's own shift is against the mean potential at the cores of the host's atoms beyond the dopant's neighbours. A share on an atom is that of the weight within all the atoms' spheres. Carriers count as free where over half of their orbital (or 35%, if that gives a whole number of them) lies on the host's few states nearest the edge, or nearly all on its nearest dozen, and the edge itself holds some. Two filled orbitals that share one such state evenly count as one. The plane waves reach 430 eV, with the PAW files In_d_GW, O_GW and Sn_d. The undoped host's Fermi surface for that many carriers comes from fine k-meshes of its primitive cell, in the same method, at 0 K, and gives the rigid bands' values. The unfolded band's shift and slope at one pair of k-points then give the values with the dopant, and those with the same carriers in a uniform background in its place. Those points lie away from the array's Bragg planes, on HSE06's surface for the nearest of 0.5, 1, 2 or 3 carriers in the cell. An ordered array also slows an orbital just by mixing in the host's states that it folds nearby, as a random alloy wouldn't. So the slope is divided by that which the same mixture of up to 14 of the nearest would have in the rigid bands. The Fermi level and the edges keep the array's repulsion between those states, except among nearly level ones, whose mean is taken. The optical mass is ne²/ε₀ωp², with ωp unscreened, so a measured plasma edge lies lower by about √ε∞. It has no enhancement by phonons. None of these functionals has the carriers' dynamical screening, which narrows a real doped crystal's gap, and only the hybrid has part of their exchange. The absorption edge is the lowest vertical transition that the carriers don't block, whether or not it's allowed, with no excitons or band tails. The band that holds no carriers is taken to shift as its edge does. The array folds host states near the conduction edge onto each other, and the dopant's self-consistent potential mixes them. The scattering potential is the root-mean-square matrix element between those that first become nearly level, about 1.21 eV from the edge and 0.62 Å⁻¹ apart, times the cell's volume. Where a second band is nearly level at the same wavevector, the mean includes the element with it too, which may be zero by symmetry. In the Born approximation the rate of scattering between them goes as its square. It isn't a mobility, and says nothing of scattering between other states. It's left out where the dopant mixes them strongly with further levels.", "known_error": "The masses missed our check against measured plasma energies: for 10 pairs of host and dopant, HSE06's median error was 32%, and the meta-GGAs' 19 to 34%. In HSE06, Mo in In₂O₃ got no mass, and counts as a miss. P in Ge was within 1%, Sn in In₂O₃ about 10% too light, C in GaAs 45% too heavy, and Nb in SrTiO₃ 65% too light. Two labs' masses for Al in ZnO themselves differ by a factor of 1.8. The rise of the absorption edge, or of the Fermi level over the valence edge, missed our check: for 10 donors in oxides and GaN, HSE06's was always above the measured one, by a median of 0.24 eV, or 82%, and the meta-GGAs' by 0.23 to 0.29 eV. It had the right order in 39 of the 41 pairs of one lab's samples that differ by over 0.05 eV. The gap's narrowing by carriers missed our check: for Si in β-Ga₂O₃ and Zn in GaAs, HSE06 gave only about 12% of that inferred from measurements, and the meta-GGAs about 5%. In our tests on F in ZnO and Al in Si, a cutoff of 620 eV with finer grids moved the meta-GGAs' change of gap, Fermi level and mass by at most 1%. For Al in 54 atoms of Si, a finer k-mesh moved HSE06's by 3%, 1% and under 1%. The array's shape matters. For 147 dopants in two shapes of cell, scaled to one concentration, r²SCAN's change of gap differed by a median of 0.012 eV (28% of it), and for one in ten by over 0.04 eV, or more than its own size. Between two shapes of cell, for 120 donors and acceptors in r²SCAN, the dopant's effect on the Fermi level differed by a median of 0.006 eV (2% of its depth), and for one in ten by over 0.04 eV (9%). Its effect on the mass differed by under 4% of the mass for nine in ten.", "HSE06, a screened hybrid": {"k_mesh": "2×2×2, shifted off Γ", "spin": "It was run without spin.", "outcome": "Each dopant gives 1 free electron to the host's conduction band, or 9.5×10²⁰ cm⁻³.", "undoped_gap_eV": 2.587, "gap_change_eV": -0.142, "conduction_edge": {"shift_eV": -0.183, "weight_kept_percent": 99, "on_the_dopant_percent": 2.8}, "valence_edge": {"shift_eV": -0.041, "weight_kept_percent": 97, "on_the_dopant_percent": 0.1}, "free_electrons": {"with_the_dopant": {"fermi_level_above_the_conduction_edge_eV": 1.218, "fermi_level_above_the_valence_edge_eV": 3.663, "absorption_edge's_rise_eV": 1.086, "optical_mass_in_electron_masses": 0.37, "unscreened_plasma_energy_eV": 1.89}, "undoped_in_a_uniform_background": {"gap_change_eV": -0.108, "fermi_level_above_the_conduction_edge_eV": 1.23, "absorption_edge's_rise_eV": 1.133, "optical_mass_in_electron_masses": 0.367, "unscreened_plasma_energy_eV": 1.89}, "undoped_with_rigid_bands": {"fermi_level_above_the_conduction_edge_eV": 1.201, "absorption_edge's_rise_eV": 1.211, "optical_mass_in_electron_masses": 0.374, "unscreened_plasma_energy_eV": 1.88, "states_at_the_fermi_level_per_eV_cm3": 1.5e+21}}, "band_at_the_fermi_surface": {"slope_over_the_undoped_band's": 1.01, "with_only_the_seven_nearest_put_down_to_the_array": 1.01, "with_the_array's_own_slowing": 1.01, "weight_kept_percent": 98, "on_the_dopant_percent": 3.1, "mostly_in_its_shell": "s", "on_the_replaced_atom_when_undoped_percent": 1.7}, "scattering_potential_for_electrons_eV_ang3": 56.0}, "r²SCAN, a meta-GGA": {"k_mesh": "3×3×3, through Γ", "spin": "It was run without spin.", "outcome": "Each dopant gives 1 free electron to the host's conduction band, or 9.5×10²⁰ cm⁻³.", "undoped_gap_eV": 1.647, "gap_change_eV": -0.053, "conduction_edge": {"shift_eV": -0.092, "weight_kept_percent": 99, "on_the_dopant_percent": 2.3}, "valence_edge": {"shift_eV": -0.039, "weight_kept_percent": 96, "on_the_dopant_percent": 0.1}, "free_electrons": {"with_the_dopant": {"fermi_level_above_the_conduction_edge_eV": 1.202, "fermi_level_above_the_valence_edge_eV": 2.796, "absorption_edge's_rise_eV": 1.161, "optical_mass_in_electron_masses": 0.39, "unscreened_plasma_energy_eV": 1.84}, "undoped_in_a_uniform_background": {"gap_change_eV": -0.02, "fermi_level_above_the_conduction_edge_eV": 1.212, "absorption_edge's_rise_eV": 1.204, "optical_mass_in_electron_masses": 0.388, "unscreened_plasma_energy_eV": 1.84}, "undoped_with_rigid_bands": {"fermi_level_above_the_conduction_edge_eV": 1.207, "absorption_edge's_rise_eV": 1.219, "optical_mass_in_electron_masses": 0.389, "unscreened_plasma_energy_eV": 1.84, "states_at_the_fermi_level_per_eV_cm3": 1.6e+21}, "rigid_bands'_change_with_spin_orbit_coupling": {"fermi_level's_depth_eV": -0.001, "optical_mass_percent": 0}}, "band_at_the_fermi_surface": {"slope_over_the_undoped_band's": 1.0, "with_only_the_seven_nearest_put_down_to_the_array": 0.99, "with_the_array's_own_slowing": 0.99, "weight_kept_percent": 98, "on_the_dopant_percent": 2.6, "mostly_in_its_shell": "s", "on_the_replaced_atom_when_undoped_percent": 1.8}, "scattering_potential_for_electrons_eV_ang3": 47.0}, "TASK, a meta-GGA made for band gaps": {"k_mesh": "3×3×3, through Γ", "spin": "It was run without spin.", "outcome": "Each dopant gives 1 free electron to the host's conduction band, or 9.5×10²⁰ cm⁻³.", "undoped_gap_eV": 2.672, "gap_change_eV": -0.092, "conduction_edge": {"shift_eV": -0.134, "weight_kept_percent": 99, "on_the_dopant_percent": 2.8}, "valence_edge": {"shift_eV": -0.042, "weight_kept_percent": 96, "on_the_dopant_percent": 0.1}, "free_electrons": {"with_the_dopant": {"fermi_level_above_the_conduction_edge_eV": 1.105, "fermi_level_above_the_valence_edge_eV": 3.684, "absorption_edge's_rise_eV": 1.026, "optical_mass_in_electron_masses": 0.397, "unscreened_plasma_energy_eV": 1.82}, "undoped_in_a_uniform_background": {"gap_change_eV": -0.053, "fermi_level_above_the_conduction_edge_eV": 1.119, "absorption_edge's_rise_eV": 1.081, "optical_mass_in_electron_masses": 0.394, "unscreened_plasma_energy_eV": 1.83}, "undoped_with_rigid_bands": {"fermi_level_above_the_conduction_edge_eV": 1.11, "absorption_edge's_rise_eV": 1.124, "optical_mass_in_electron_masses": 0.396, "unscreened_plasma_energy_eV": 1.82, "states_at_the_fermi_level_per_eV_cm3": 1.6e+21}}, "band_at_the_fermi_surface": {"slope_over_the_undoped_band's": 1.0, "with_only_the_seven_nearest_put_down_to_the_array": 1.0, "with_the_array's_own_slowing": 0.99, "weight_kept_percent": 98, "on_the_dopant_percent": 3.3, "mostly_in_its_shell": "s", "on_the_replaced_atom_when_undoped_percent": 1.7}, "scattering_potential_for_electrons_eV_ang3": 64.0}, "LAK, a meta-GGA made for gaps and bonding": {"k_mesh": "3×3×3, through Γ", "spin": "It was run without spin.", "outcome": "Each dopant gives 1 free electron to the host's conduction band, or 9.5×10²⁰ cm⁻³.", "undoped_gap_eV": 1.913, "gap_change_eV": -0.042, "conduction_edge": {"shift_eV": -0.082, "weight_kept_percent": 99, "on_the_dopant_percent": 2.5}, "valence_edge": {"shift_eV": -0.04, "weight_kept_percent": 96, "on_the_dopant_percent": 0.1}, "free_electrons": {"with_the_dopant": {"fermi_level_above_the_conduction_edge_eV": 1.164, "fermi_level_above_the_valence_edge_eV": 3.036, "absorption_edge's_rise_eV": 1.132, "optical_mass_in_electron_masses": 0.393, "unscreened_plasma_energy_eV": 1.83}, "undoped_in_a_uniform_background": {"gap_change_eV": -0.006, "fermi_level_above_the_conduction_edge_eV": 1.174, "absorption_edge's_rise_eV": 1.178, "optical_mass_in_electron_masses": 0.391, "unscreened_plasma_energy_eV": 1.83}, "undoped_with_rigid_bands": {"fermi_level_above_the_conduction_edge_eV": 1.172, "absorption_edge's_rise_eV": 1.182, "optical_mass_in_electron_masses": 0.392, "unscreened_plasma_energy_eV": 1.83, "states_at_the_fermi_level_per_eV_cm3": 1.6e+21}}, "band_at_the_fermi_surface": {"slope_over_the_undoped_band's": 1.0, "with_only_the_seven_nearest_put_down_to_the_array": 0.99, "with_the_array's_own_slowing": 0.99, "weight_kept_percent": 98, "on_the_dopant_percent": 2.8, "mostly_in_its_shell": "s", "on_the_replaced_atom_when_undoped_percent": 1.8}, "scattering_potential_for_electrons_eV_ang3": 46.0}, "agreement": "The methods agree on the number of free carriers. At the undoped lattice the gap narrows in HSE06, r²SCAN, TASK and LAK. Against the rigid bands', the optical mass changes by no more than 8% in HSE06, r²SCAN, TASK and LAK."}, "run_times": ["PBEsol relaxation of a doped cell in VASP, 12 runs (80 atoms): 228 to 1,516 s each on 8 vCPUs (AMD EPYC, Intel Xeon).", "r²SCAN relaxation of a doped cell in VASP, 4 runs (80 atoms): 2,014 to 3,672 s each on 32 vCPUs (AMD EPYC, Intel Xeon).", "r²SCAN bands of the doped cell in VASP (80 atoms): 1,072 s on 32 vCPUs (AMD EPYC).", "r²SCAN bands of the undoped cell in VASP (80 atoms): 659 s on 32 vCPUs (AMD EPYC).", "r²SCAN bands of the undoped cell with carriers in a uniform background in VASP (80 atoms): 745 s on 32 vCPUs (AMD EPYC).", "TASK bands of the doped cell in VASP (80 atoms): 3,967 s on 32 vCPUs (AMD EPYC).", "the undoped cell's bands in VASP, with no result: 1,878 s on 32 vCPUs (Intel Xeon).", "TASK bands of the undoped cell in VASP (80 atoms): 966 s on 32 vCPUs (AMD EPYC).", "TASK bands of the undoped cell with carriers in a uniform background in VASP (80 atoms): 1,816 s on 32 vCPUs (AMD EPYC).", "LAK bands of the doped cell in VASP (80 atoms): 1,272 s on 32 vCPUs (AMD EPYC).", "LAK bands of the undoped cell in VASP (80 atoms): 661 s on 32 vCPUs (Intel Xeon).", "LAK bands of the undoped cell with carriers in a uniform background in VASP (80 atoms): 913 s on 32 vCPUs (AMD EPYC).", "HSE06 bands of the doped cell in VASP (80 atoms): 7,676 s on 32 vCPUs (Intel Xeon).", "HSE06 bands of the undoped cell in VASP (80 atoms): 4,072 s on 32 vCPUs (AMD EPYC).", "HSE06 bands of the undoped cell with carriers in a uniform background in VASP (80 atoms): 5,181 s on 32 vCPUs (Intel Xeon).", "r²SCAN stress of the doped cell in VASP (80 atoms): 1,498 s on 16 vCPUs (AMD EPYC).", "r²SCAN stress of the undoped cell in VASP (80 atoms): 1,470 s on 16 vCPUs (AMD EPYC)."]}